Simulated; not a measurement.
{"formula": "Cu4Au3Al", "space_group": "Immm", "property": "Mössbauer parameters", "of": {"nucleus": "197Au"}, "method": {"name": "r²SCAN", "program": "dft", "known_error": "Those of linear gold(I) were 11 to 38% too small, and those of square-planar gold(III) up to 1.9 mm/s off, most of all where the measured one is near zero."}, "notes": ["Spin–orbit coupling is left out, which can move the gradients at and beside Au. In our tests it moved some heavy elements' by next to nothing, and Bi's in Bi₂Se₃ by over half.", "Where the asymmetry is near 1, the signs and Vzz's axis say little."], "values": {"sites": {"Au1": {"isomer_shift_mm_per_s": null, "quadrupole_splitting_mm_per_s": -1.17, "Vzz_1e21_V_per_m2": -10.2, "asymmetry": 0.7, "Vzz_axis": "along c"}, "Au2": {"isomer_shift_mm_per_s": null, "quadrupole_splitting_mm_per_s": -0.73, "Vzz_1e21_V_per_m2": -6.23, "asymmetry": 0.82, "Vzz_axis": "along b"}}}, "structure": {"cell": {"a": 3.633, "b": 3.97, "c": 15.635}, "sites": [["Cu", "4i", 0, 0, 0.246], ["Cu", "4j", 0.5, 0, 0.1331], ["Au", "2a", 0, 0, 0], ["Au", "4j", 0.5, 0, 0.3684], ["Al", "2c", 0.5, 0.5, 0]], "relaxed_in": "r²SCAN", "starting_structure": "a calculated one from the Alexandria database"}, "ground_state": {"method": "r²SCAN", "program": "dft", "energy_above_hull_meV_per_atom": 14, "magnetic_order": "none"}, "notes_on_the_results": {"notes": ["The parameters are for atoms at rest. Velocities are for the γ ray of 77.3 keV. The splitting has the sign of eQVzz, for the ground level's tabulated quadrupole moment Q of +547 mb (Stone, IAEA, INDC(NDS)-0833, 2021). A site's number counts its element's sites in the structure's order.", "At Au1 the isomer shift comes out as +2.31 mm/s.", "At Au2 the isomer shift comes out as +2.41 mm/s.", "By Löwdin's projections in the DFT code, Au1's d orbitals hold 9.66 electrons, and dxy + dx²−y² − (dxz + dyz)/2 − dz² is −0.06, with z along the axis of Vzz; Au2's d orbitals hold 9.70 electrons, and dxy + dx²−y² − (dxz + dyz)/2 − dz² is −0.02, with z along the axis of Vzz. These counts move charge from anions to cations, so they compare only between sites with like neighbours, and to about 0.03 electron. A positive imbalance makes Vzz more positive, but uneven p orbitals, which aren't counted, often outweigh it.", "The isomer shift is against a source in Pt, from the density at the nucleus by a straight line that is fitted to the measured shifts of 12 sites. It misses those by nearly a fifth of their range, so the shift isn't given as a value."]}, "run_times": {"this_property": ["r²SCAN single point with electric field gradients (8 atoms, 4,096 k-points): 2.9 min on 4 vCPUs (Intel Xeon).", "r²SCAN single point with electric field gradients on a coarser k-mesh as a check (8 atoms, 1,600 k-points): 66 s on 4 vCPUs (Intel Xeon).", "r²SCAN single point (8 atoms, 800 k-points): 54 s on 4 vCPUs (Intel Xeon).", "Together these used 20 vCPU-minutes."]}}